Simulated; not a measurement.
{"formula": "TaVO4", "space_group": "I4_1md", "property": "a calculation that gave no result", "of": {"calculation": "a switching path"}, "method": {"name": "a switching path, for the crystal as relaxed in r²SCAN+U (U = 1 eV on V)", "program": "The DFT code for the ground state"}, "notes": ["The remaining notes are on the crystal's structure and ground state.", "In our tests on oxides, the gap in r²SCAN with a U missed measured ones by 0.5 eV on average, and was about as often too wide as too narrow.", "r²SCAN+U can choose the wrong magnetic order, or give one to a crystal that really has none."], "structure": {"cell": {"a": 6.614, "c": 6.09}, "sites": [["Ta", "4a", 0, 0, 0], ["V", "4a", 0, 0, 0.4882], ["O", "8b", 0, 0.2991, 0.4809], ["O", "8b", 0, 0.3022, 0.9948]], "relaxed_in": "r²SCAN+U (U = 1 eV on V)", "starting_structure": "a calculated one from the Materials Project"}, "ground_state": {"method": "r²SCAN+U", "program": "dft", "energy_above_hull_meV_per_atom": 0, "magnetic_order": "ferromagnetic"}, "notes_on_the_results": {"notes": ["The reference, a non-polar structure from which the polarisation would be measured, couldn't be relaxed, or changed too far as it relaxed."]}, "run_times": {"this_calculation": ["The learned potential PET-OMat, screening of polarisation-switching paths (12 atoms, 2 paths): 13 s on 4 vCPUs (AMD EPYC).", "r²SCAN+U relaxation, 3 runs (12 atoms, spin-polarised): from 75 s (75 k-points, 4 steps) to 8.2 min (4×4×4 k-mesh, 25 steps) on 4 vCPUs (Intel Xeon), summing to 12 min.", "r²SCAN+U relaxation, 3 runs (12 atoms, spin-polarised): from 30 s (7×7×7 k-mesh, 6 steps) to 3.0 min (256 k-points, 28 steps) on 16 vCPUs, summing to 4.1 min.", "r²SCAN+U single point (12 atoms, 7×7×7 k-mesh, spin-polarised): 56 s on 4 vCPUs (Intel Xeon).", "Together these used 1.9 vCPU-hours."]}}